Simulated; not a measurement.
{"formula": "Pb3CdCl8", "space_group": "C222", "property": "refractive index and optical absorption", "method": {"name": "r²SCAN+rVV10 by independent particles, moved to HSE06's gap, without excitons, local fields, phonons or spin–orbit coupling", "program": "dft", "known_error": "In our tests on 54 crystals with direct gaps over 1.2 eV, it missed the refractive index measured below the gap by 3% on average, while Abbe numbers were about a quarter too high, and absorption near the edge was often only half the measured."}, "notes": ["If p, d or f levels of Pb form a band edge, spin–orbit coupling mixes them, which can shrink the spread between polarisations.", "The onsets share the error of HSE06's gap. In our tests on ten halides of Tl or Pb, HSE06 without spin–orbit coupling missed the measured gap by 0.3 eV on average, either way.", "In our tests on five halides of Tl or Pb, HSE06's gap with the coupling was 0.4 to 1.0 eV narrower than the measured one.", "The remaining notes are on the crystal's structure and ground state.", "Without spin–orbit coupling, the gap in r²SCAN+rVV10 of a halide of Tl or Pb is typically about 10% too narrow.", "With spin–orbit coupling a gap in r²SCAN+rVV10 is usually too narrow, so it needn't be nearer the real one than the gap without."], "caution": "Some of these results are doubtful; see the notes after them.", "values": {"refractive_index_at_long_wavelengths": 1.96, "electronic_permittivity": 3.84, "refractive_index_at_589_nm": 2.04, "refractive_index_at_589_nm_by_polarisation": {"along a": 2.03, "along b": 1.99, "along c": 2.09}, "birefringence_at_long_wavelengths": 0.074, "birefringence_at_589_nm": 0.101, "abbe_number": 17, "onset_of_direct_absorption_at_1_per_μm_eV": 3.64, "onset_above_band_gap_eV": 0.04, "onset_of_direct_absorption_at_10_per_μm_eV": 3.93, "direct_absorption_at_589_nm_per_μm": 0, "efficiency_of_an_ideal_solar_cell_0.5_μm_thick_by_direct_absorption_percent": 0.8}, "structure": {"cell": {"a": 7.905, "b": 11.919, "c": 8.231}, "sites": [["Pb", "2a", 0, 0, 0], ["Pb", "4k", 0.25, 0.25, 0.7451], ["Cd", "2d", 0, 0, 0.5], ["Cl", "4g", 0, 0.2426, 0], ["Cl", "4h", 0, 0.2209, 0.5], ["Cl", "8l", 0.2364, 0.007, 0.7295]], "relaxed_in": "r²SCAN+rVV10", "starting_structure": "a calculated one from the Alexandria database"}, "ground_state": {"method": "r²SCAN+rVV10", "program": "dft", "energy_above_hull_meV_per_atom": 94, "magnetic_order": "none"}, "notes_on_the_results": {"notes": ["Every transition is moved up by 0.45 eV, which makes the least direct gap 3.61 eV, as in HSE06. That is also its band gap.", "The transition across r²SCAN+rVV10's least direct gap, at Γ, is allowed: its Kane energy 2|p|²/m is 2.74 eV, as a mean over polarisations (8.2 along a, 0.00 along b and 0.00 along c).", "Some polarisation reaches 1 per μm at 3.61 eV, and at 4.36 eV all of them do, a spread of 0.75 eV. By axis, it is first reached at 3.61 eV along a, 4.36 eV along b and 3.65 eV along c.", "Up to 11 eV, the mean ε₂, smoothed by 0.1 eV, has a peak of 7.4 at 6.4 eV.", "Spin–orbit coupling, which is left out, narrows the least direct gap by 0.86 eV, and may move the onsets by as much. A solar cell's efficiency could be far from this one."]}, "run_times": {"this_property": ["HSE06 single point with band energies (12 atoms, 3×3×3 k-mesh, bands at 2 k-points): 27 s on 16 vCPUs (Intel Xeon).", "r²SCAN+rVV10 single point with independent-particle optics (12 atoms, 48 k-points, 127 bands, k·p interpolation between the k-points): 2.4 min on 4 vCPUs (Intel Xeon).", "r²SCAN+rVV10 single point with independent-particle optics (12 atoms, 48 k-points, 1 k-point for the optics, 28 empty bands): 65 s on 4 vCPUs (Intel Xeon).", "Together these used 21 vCPU-minutes."]}}